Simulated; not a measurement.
{"subject": "Segregation of Cu as an interstitial, at charge +1, to the Σ13 (510)[001] symmetric tilt boundary of Si (diamond)", "series": ["Guests as interstitials at the Σ13 (510)[001] symmetric tilt boundary of Si (diamond), in which the guest or its charge changes", "Cu as an interstitial, at charge +1, at the grain boundaries of Si (diamond), in which the boundary changes"], "method": "Plane-wave PAW r²SCAN, at a cutoff of 450 eV, with no spin–orbit coupling, zero-point energy or entropy. The periodic cell has 232 sites and one guest for every 1.51 nm² of the boundary, 10.9 Å from its images. Its size is fixed, and its second boundary is 15.7 Å away. The learned potential PET-MAD proposed forms at the boundary from 116 starts, and another from 274 more. r²SCAN relaxed 28 of those forms, mostly the likeliest to be lowest, and then 9 distortions of its lowest. The perfect crystal, in a cell of 216 sites, was searched likewise. Throughout, the perfect crystal included, the guest is an added atom. It may prefer another sort of site, which isn't compared here. A guest beside a vacancy wasn't tried, and a large one may lie lower there. Relaxations ran to 0.015 eV/Å, looser than the program's default, on 4 k-points with a Gaussian smearing of 0.01 eV. Each energy is a single point, with a search for lower electronic states, extrapolated to no smearing. The other cells' meshes are about as dense. The other methods are such single points on r²SCAN's lowest structures, scaled to their own volume of Si: HSE06 (360 eV, lengths × 0.999), DD-PBE0 (360 eV, lengths × 1.0024) and PBEsol (360 eV, lengths × 0.9978). DD-PBE0 is the dielectric-dependent hybrid, with 8.5% of exact exchange, from r²SCAN's ε∞ of the crystal. The hybrids' search is the program's lighter one, without its test of stability. The cell's charge is fixed, on a uniform background. No energy or level is corrected for its images, whose effect only partly cancels between sites, and the boundary has no space charge of its own. Levels are one-electron energies, averaged over the k-points and counted from the perfect crystal's valence edge in the same method. Up to four near the gap are listed, if they lie in it or have a fifth of their weight near the guest. Neighbours are an element's atoms up to 1.25 times as far as its nearest. A Bader charge is left out where the program warned that the basins are ill-defined. A segregation energy is a form's energy less that of the guest's lowest form in the perfect crystal, so a negative one means that the boundary binds it. For that, the perfect crystal's form was copied to places in the middle of a grain of the same cell and relaxed there, and their mean is the zero. The other methods take one copy, and are corrected by how far that lies from the mean in r²SCAN. Whether the guest would dissolve or precipitate isn't tested.", "known_errors": "In our tests on 11 cases in semiconductors, twice the area moved the lowest segregation energy by 0.02 eV on average (5% of the mean size, and at most 0.15 eV). Harder searches on other potentials found a form over 0.05 eV lower, in the bulk or at the boundary, in none of 20 random cases.", "lab_check": "Too few measurements could be compared to pass or fail our segregation energies in semiconductors. The mean error of r²SCAN was 0.62 eV for 3 enthalpies in polycrystalline Si (52% of their size, with all of ours too weakly bound). The median of three of our higher-energy boundaries stood for a polycrystal.", "clean_boundary": {"method": "r²SCAN", "crystal": "diamond", "sigma": 13, "disorientation_deg": 22.62, "energy_J_m2": 0.705, "excess_volume_A": 0.25, "work_of_separation_J_m2": 2.79, "roomiest_hole_radius_A": 2.68, "roomiest_hole_radius_in_the_bulk_A": 2.36, "repeat_in_coincidence_cells": 1, "found_by": "A search of 2,244 trials on interatomic potentials, ranked by the learned PET-MAD, varied the grains' slide, the boundary's number of atoms and its repeat, at the crystal's composition. r²SCAN relaxed the lowest candidates, and this is the lowest of those that ended soundly, or the simplest that ties with it. Another form lies within 3% of its energy.", "parted_faces": "That work of separation is to the faces that its cut leaves. "}, "gap_of_the_perfect_crystal_eV": {"r²SCAN": 0.77, "HSE06": 1.14, "DD-PBE0": 0.99, "PBEsol": 0.47}, "in_the_perfect_crystal": [{"form": "interstitial", "r²SCAN": {"nearest_site_of_the_clean_cell_A": 2.36, "guest_to_neighbours_A": {"Si": [2.43, 2.43, 2.43, 2.43, 2.74, 2.74, 2.74, 2.74, 2.74, 2.74]}, "guest_Voronoi_volume_A3": 15.2, "largest_move_of_the_host_A": 0.07, "guest_Bader_charge_e": 0.21, "levels": [{"eV": 0.75, "filling": 0.0, "share_on_the_guest": 0.09, "share_within_3.2_A": 0.26}]}}], "in_a_grains_middle": [{"form": "interstitial", "r²SCAN": {"nearest_site_of_the_clean_cell_A": 2.32, "guest_to_neighbours_A": {"Si": [2.41, 2.42, 2.45, 2.45, 2.67, 2.67, 2.7, 2.74, 2.74, 2.9]}, "guest_Voronoi_volume_A3": 15.1, "largest_move_of_the_host_A": 0.09, "guest_Bader_charge_e": 0.2, "levels": [{"eV": 0.73, "filling": 0.0, "share_on_the_guest": 0.11, "share_within_3.2_A": 0.3}], "copies_from_their_mean_eV": [-0.03, -0.02, -0.01, 0.01, 0.01, 0.03]}, "HSE06": {"levels": [{"eV": 1.15, "filling": 0.0, "share_on_the_guest": 0.09, "share_within_3.2_A": 0.28}]}}], "at_the_boundary": [{"form": "interstitial, 1.2 Å from the plane", "such_places_per_nm2": 2.65, "r²SCAN": {"nearest_site_of_the_clean_cell_A": 2.17, "guest_to_neighbours_A": {"Si": [2.31, 2.31, 2.36, 2.39, 2.44, 2.48]}, "guest_Voronoi_volume_A3": 18.7, "largest_move_of_the_host_A": 0.15, "levels": [{"eV": 0.75, "filling": 0.0, "share_on_the_guest": 0.09, "share_within_3.2_A": 0.23}], "segregation_energy_eV": -0.5}, "HSE06": {"levels": [{"eV": 1.12, "filling": 0.0, "share_on_the_guest": 0.09, "share_within_3.2_A": 0.23}]}}, {"form": "interstitial, 0.3 Å from the plane", "such_places_per_nm2": 2.65, "r²SCAN": {"nearest_site_of_the_clean_cell_A": 2.21, "guest_to_neighbours_A": {"Si": [2.34, 2.35, 2.36, 2.37, 2.39, 2.4]}, "guest_Voronoi_volume_A3": 17.6, "largest_move_of_the_host_A": 0.15, "guest_Bader_charge_e": -0.08, "levels": [{"eV": 0.71, "filling": 0.0, "share_on_the_guest": 0.09, "share_within_3.2_A": 0.28}], "segregation_energy_eV": -0.38}}, {"form": "interstitial, 3.3 Å from the plane", "such_places_per_nm2": 2.65, "r²SCAN": {"nearest_site_of_the_clean_cell_A": 2.22, "guest_to_neighbours_A": {"Si": [2.34, 2.34, 2.38, 2.38, 2.4, 2.56]}, "guest_Voronoi_volume_A3": 17.4, "largest_move_of_the_host_A": 0.13, "guest_Bader_charge_e": 0.0, "levels": [], "segregation_energy_eV": -0.3}}, {"form": "interstitial, 2.3 Å from the plane", "such_places_per_nm2": 2.65, "r²SCAN": {"nearest_site_of_the_clean_cell_A": 2.28, "guest_to_neighbours_A": {"Si": [2.37, 2.4, 2.43, 2.51, 2.55]}, "guest_Voronoi_volume_A3": 19.4, "largest_move_of_the_host_A": 0.1, "guest_Bader_charge_e": 0.11, "levels": [{"eV": 0.72, "filling": 0.0, "share_on_the_guest": 0.1, "share_within_3.2_A": 0.25}], "segregation_energy_eV": -0.29}}, {"form": "interstitial, 0.5 Å from the plane", "such_places_per_nm2": 2.65, "r²SCAN": {"nearest_site_of_the_clean_cell_A": 2.29, "guest_to_neighbours_A": {"Si": [2.36, 2.39, 2.4, 2.46, 2.52]}, "guest_Voronoi_volume_A3": 17.8, "largest_move_of_the_host_A": 0.13, "guest_Bader_charge_e": 0.07, "levels": [{"eV": 0.59, "filling": 0.0, "share_on_the_guest": 0.11, "share_within_3.2_A": 0.32}], "segregation_energy_eV": -0.29}}, {"form": "interstitial, 1.3 Å from the plane", "such_places_per_nm2": 2.65, "r²SCAN": {"nearest_site_of_the_clean_cell_A": 2.15, "guest_to_neighbours_A": {"Si": [2.3, 2.31, 2.36, 2.41, 2.42, 2.59]}, "guest_Voronoi_volume_A3": 17.9, "largest_move_of_the_host_A": 0.16, "guest_Bader_charge_e": -0.05, "levels": [{"eV": 0.75, "filling": 0.0, "share_on_the_guest": 0.08, "share_within_3.2_A": 0.24}], "segregation_energy_eV": -0.29}}], "lowest_form": {"segregation_energy_eV": {"r²SCAN": -0.5, "HSE06": -0.4, "DD-PBE0": -0.43, "PBEsol": -0.39}, "agreement": "The methods agree on the sign. In r²SCAN, HSE06, DD-PBE0 and PBEsol the boundary binds the guest. They span 0.11 eV, or 22% of the largest."}, "structure": {"about": "The lowest form at the boundary, relaxed in r²SCAN, in Å, from the guest outwards. The boundary is normal to z.", "cell": [[10.888, 0.0, 0.0], [5.444, 13.88, 0.0], [0.0, 0.0, 31.462]], "atoms": "Cu 0.00 0.00 0.00; Si 0.00 -0.40 -2.28; Si 0.51 0.02 2.26; Si -1.95 -1.02 -0.86; Si 1.97 0.72 -1.14; Si -1.33 -1.48 1.42; Si 1.43 1.80 0.93; Si -0.39 3.38 0.66; Si -3.58 0.74 -1.15; Si 3.61 -1.03 -0.82; Si -0.83 1.31 3.62; Si 2.27 -1.37 2.94; Si -0.26 -3.57 1.70; Si 1.32 -2.06 -3.27; Si -2.16 2.69 2.19; Si -1.30 0.75 -3.85; Si 2.62 -3.02 -1.57; Si -2.64 2.25 -2.67; Si -1.45 3.89 -1.44; Si -2.85 -3.06 -1.59; Si 2.82 2.26 -2.69; Si -4.06 1.77 0.89; Si 1.50 -4.27 0.16; Si -3.24 -1.31 2.95; Si 4.17 -1.46 1.40; Si 3.32 2.70 2.23; Si 0.79 -3.06 3.80; Si -2.06 -0.33 4.69; Si -4.99 0.02 2.12; Si -1.35 -4.56 -2.69; Si 1.36 3.34 -4.21; Si -2.72 -0.91 -4.80; Si 2.74 -0.91 -4.80; Si 0.64 5.49 0.96; Si 0.70 2.40 5.05; Si -4.16 -2.03 -3.25; Si -0.03 -3.58 -4.38; Si 0.08 1.78 -5.42; Si 4.18 0.73 -3.82; Si 3.99 3.89 -1.44; Si -2.05 -5.18 1.47; Si 3.40 -0.34 4.69; Si 0.14 -5.67 -1.24; Si -3.95 -4.28 0.17; Si -0.05 4.93 -3.13; Si -5.43 -0.38 -2.16; Si -0.62 -2.01 5.49; Si 2.17 3.94 3.94; Si 4.66 1.27 3.61; Si 5.06 3.38 0.65; Si 2.56 5.61 -0.56; Si -2.89 5.60 -0.56; Si 3.40 -5.18 1.47; Si -3.27 3.93 3.94; Si 1.99 0.75 6.17; Si -1.37 -2.47 -5.94; Si 1.40 0.13 -6.45; Si -4.65 -3.06 3.80; Si -4.07 3.34 -4.21; Si 1.19 5.94 3.18; Si -5.71 -3.57 1.70; Si -1.12 -6.93 0.24; Si -3.46 0.75 6.19; Si 1.40 6.60 -2.32; Si 1.97 -4.71 5.02; Si 0.67 -0.93 7.15; Si -0.63 3.37 6.73; Si -2.55 -6.22 3.50; Si 1.38 -5.17 -5.41; Si -4.05 0.14 -6.45; Si 4.08 -2.48 -5.94; Si -1.32 2.86 -6.96; Si 0.00 -1.43 -7.56; Si -1.95 4.92 5.60; Si 2.89 -6.23 3.50; Si -3.48 -4.70 5.02; Si -2.65 -6.20 -3.82; Si -2.04 -3.61 6.55; Si 2.79 -6.20 -3.82; Si -1.34 6.01 -4.80; Si 2.72 4.41 -5.84; Si -2.72 4.42 -5.84; Si -5.48 -3.58 -4.37; Si -5.31 -5.68 -1.24; Si 5.53 1.77 -5.40; Si 5.40 4.93 -3.13; Si -0.68 6.57 4.51; Si -2.04 1.78 7.76; Si 3.41 -3.61 6.56; Si 3.50 4.92 5.61; Si 6.08 5.49 0.96; Si 6.15 2.40 5.05; Si -6.06 -2.02 5.49; Si -2.64 1.21 -7.99; Si -4.07 -5.17 -5.40; Si -2.71 -4.08 -7.00; Si 2.74 -4.08 -7.00; Si 2.81 1.21 -7.99; Si 4.13 2.85 -6.95; Si -6.80 -4.55 -2.68; Si 3.40 1.78 7.75; Si -4.77 -0.93 7.16; Si 4.11 6.00 -4.80; Si 0.59 -6.21 6.17; Si -0.68 0.12 8.75; Si 2.06 -2.53 8.19; Si 4.81 3.37 6.73; Si -3.38 -2.53 8.20; Si 1.39 -3.02 -8.60; Si 4.77 6.57 4.51; Si -1.35 -0.34 -9.19; Si 1.35 5.46 -7.46; Si -0.75 -5.16 7.76; Si 0.02 -6.82 -6.40; Si -5.45 -1.43 -7.56; Si 0.71 4.48 8.29; Si 6.64 5.94 3.18; Si 0.01 3.90 -8.62; Si -6.57 -6.94 0.24; Si 2.04 6.04 7.14; Si 6.84 6.60 -2.32; Si -1.35 -5.73 -7.99; Si 1.47 2.26 -9.58; Si 4.76 0.12 8.75; Si -4.05 -3.02 -8.60; Si 2.04 2.87 9.35; Si -4.85 -6.21 6.17; Si 4.09 -0.34 -9.20; Si -2.01 -1.48 9.81; Si 0.65 -4.09 9.30; Si -3.40 2.87 9.35; Si 0.68 1.22 10.35; Si 3.43 -1.48 9.81; Si -3.98 2.26 -9.58; Si 0.07 -4.70 -9.58; Si 0.10 0.75 -10.72; Si 2.68 -1.94 -10.26; Si -2.76 -1.94 -10.26; Si -5.43 -6.82 -6.40; Si 5.46 3.89 -8.61; Si -6.19 -5.17 7.76; Si -4.79 -4.09 9.30; Si 6.15 4.47 8.29; Si -2.07 -6.80 8.80; Si -0.66 5.52 9.91; Si -0.68 -3.04 10.97; Si -1.44 5.02 -10.15; Si -4.76 1.22 10.35; Si 6.80 5.46 -7.46; Si 2.69 6.56 -9.02; Si -2.76 6.56 -9.02; Si 2.09 -0.38 11.37; Si -1.33 -3.62 -11.07; Si -2.05 3.92 10.95; Si -3.35 -0.38 11.37; Si -5.37 -4.70 -9.58; Si -6.79 -5.73 -8.00; Si 7.49 6.03 7.13; Si 1.97 -5.72 10.34; Si 4.01 5.02 -10.15; Si -2.71 3.36 -11.24; Si 2.74 3.36 -11.24; Si 1.27 -0.90 -11.95; Si 5.54 0.75 -10.72; Si 3.39 3.92 10.95; Si -0.74 2.24 11.93; Si 4.78 5.52 9.91; Si -3.47 -5.72 10.34; Si -0.83 2.27 -12.25; Si 1.36 -6.35 -10.71; Si 0.77 -1.92 12.50; Si -4.18 -0.90 -11.95; Si -6.12 -3.04 10.96; Si -2.13 -4.68 11.93; Si 4.71 2.25 11.93; Si -0.17 -2.62 -12.82; Si -4.08 -6.35 -10.71; Si 0.87 3.99 -12.56; Si -2.02 0.59 13.06; Si 3.31 -4.68 11.93; Si -0.11 6.00 -11.81; Si 4.61 2.27 -12.25; Si 0.68 6.60 11.54; Si -7.51 -6.80 8.79; Si -6.77 -3.62 -11.07; Si -2.59 -5.23 -12.14; Si -4.67 -1.92 12.50; Si 3.42 0.59 13.06; Si 2.85 -5.23 -12.14; Si 2.10 5.01 12.61; Si 0.66 3.33 13.42; Si -3.34 5.01 12.61; Si 2.04 -3.58 13.59; Si -0.55 -0.94 14.16; Si -5.61 -2.62 -12.82; Si 2.34 -0.38 -14.04; Si 1.60 -3.96 -13.62; Si 5.33 6.00 -11.81; Si -3.11 -0.38 -14.04; Si -1.33 1.22 -14.27; Si -3.40 -3.58 13.59; Si -0.76 -6.19 13.07; Si 6.31 3.99 -12.56; Si 6.13 6.60 11.54; Si -3.84 -3.96 -13.62; Si -2.09 -2.50 -14.34; Si 1.93 1.72 14.49; Si 4.11 1.22 -14.27; Si 3.35 -2.50 -14.34; Si 4.89 -0.94 14.16; Si -3.52 1.72 14.49; Si 6.11 3.33 13.42; Si -1.23 -6.63 -13.54; Si -1.53 -2.94 14.91; Si 0.17 -4.67 14.60; Si 1.43 4.45 -14.78; Si 0.57 0.32 -15.57; Si -1.93 6.05 14.30; Si 3.92 -2.94 14.91; Si -6.20 -6.19 13.07; Si -0.50 4.32 15.17; Si 3.52 6.04 14.30; Si 0.67 -5.72 -14.84; Si -2.26 2.98 -15.50; Si 3.18 2.98 -15.50; Si -5.28 -4.66 14.60; Si -4.88 0.32 -15.57; Si -6.67 -6.62 -13.54; Si 4.95 4.32 15.17; Si -4.77 -5.72 -14.84; Si 2.45 6.56 -15.07; Si 6.87 4.45 -14.78; Si 7.89 6.56 -15.07"}, "run_times": ["relaxations with the learned potential PET-MAD, which propose the guest's sites, 2 runs (216 to 232 atoms): 183 to 679 s each on 16 vCPUs (AMD EPYC).", "r²SCAN relaxation, 16 runs (216 to 232 atoms): 112 to 481 s each on 8 vCPUs (AMD EPYC).", "drawing starts for a learned potential, 2 runs (216 to 232 atoms): 4 to 18 s each on 4 vCPUs (AMD EPYC).", "relaxations with a learned potential, and not DFT, 2 runs (217 to 233 atoms): 7 to 41 s each on one shared H100.", "r²SCAN single point, with a search for lower electronic states, in the DFT code, 12 runs (216 to 233 atoms): 15 to 29 s each on one H200.", "r²SCAN relaxation, 6 runs (233 atoms): 115 to 180 s each on 16 vCPUs (AMD EPYC).", "r²SCAN single point, with a search for lower electronic states, in the DFT code (232 atoms): 255 s on 16 vCPUs (AMD EPYC).", "r²SCAN band edges of the perfect crystal (2 atoms): 3 s on 16 vCPUs (AMD EPYC).", "HSE06 stresses of the perfect crystal, for its lattice, in the DFT code (2 atoms): 7 s on 16 vCPUs (AMD EPYC).", "HSE06 single point, with a search for lower electronic states, in the DFT code, 2 runs (232 to 233 atoms): 31 to 38 s each on one H200.", "HSE06 band edges of the perfect crystal (2 atoms): 5 s on 16 vCPUs (AMD EPYC).", "r²SCAN electronic permittivity of the perfect crystal (2 atoms): 3 s on 16 vCPUs (AMD EPYC).", "DD-PBE0 stresses of the perfect crystal, for its lattice, in the DFT code (2 atoms): 12 s on 16 vCPUs (AMD EPYC).", "DD-PBE0 single point, with a search for lower electronic states, in the DFT code, 3 runs (232 to 233 atoms): 35 to 38 s each on one H200.", "DD-PBE0 band edges of the perfect crystal (2 atoms): 5 s on 16 vCPUs (AMD EPYC).", "PBEsol stresses of the perfect crystal, for its lattice, in the DFT code (2 atoms): 3 s on 16 vCPUs (AMD EPYC).", "PBEsol single point, with a search for lower electronic states, in the DFT code, 3 runs (232 to 233 atoms): 12 to 17 s each on one H200.", "PBEsol band edges of the perfect crystal (2 atoms): 4 s on 16 vCPUs (AMD EPYC).", "r²SCAN relaxation, 33 runs (233 atoms): 11 to 28 s each on one H200.", "r²SCAN relaxation, 4 runs (233 atoms): 15 to 22 s each on one H100.", "r²SCAN single point, with a search for lower electronic states, in the DFT code, 2 runs (233 atoms): 29 to 30 s each on one H100.", "HSE06 single point, with a search for lower electronic states, in the DFT code (233 atoms): 37 s on one H100."]}